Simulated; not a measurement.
{"formula": "Sr3Fe2O6", "space_group": "I4/mmm", "property": "effective masses", "method": {"name": "r²SCAN+U without spin–orbit coupling or phonons, as the bare bands' conductivity masses, averaged over each edge's carriers at 300 K", "program": "The DFT code and BoltzTraP2 26.3.1", "known_error": "We have no test on magnets, whose masses depend strongly on the functional and the U."}, "notes": ["A carrier's mass is the harmonic mean over directions.", "The distance to the next band is the least at one k-point, among the states within 0.1 eV of the edge.", "The moments are held in their order, which a real crystal may have lost at 300 K. Another order, even of nearly the same energy, can halve or double a heavy mass.", "Values are capped at 50 mₑ. A heavier mass is only rough, and the interpolation's noise can make it far too light.", "These masses can depend strongly on the U, and with the same U two codes differed by a quarter in one of our tests. Real carriers in such a crystal may hop as small polarons, which are left out.", "The remaining notes are on the crystal's structure and ground state.", "In our tests on oxides, the gap in r²SCAN with a U missed measured ones by 0.5 eV on average, and was about as often too wide as too narrow.", "r²SCAN+U can choose the wrong magnetic order, or give one to a crystal that really has none."], "caution": "The crystal's structure or ground state is in some doubt; see the notes after the results.", "values": {"electron_mass_mₑ": 1.3, "electron_masses_by_direction_mₑ": {"in the ab plane": 1.2, "along c": 1.5}, "electron_density_of_states_mass_mₑ": 1.2, "effective_density_of_conduction_states_at_300_K_per_cm3": 3.4e+19, "distance_to_the_next_conduction_band_of_its_spin_eV": 0.36, "hole_mass_mₑ": 1.3, "hole_masses_by_direction_mₑ": {"in the ab plane": 0.85, "along c": "over 50"}, "hole_density_of_states_mass_mₑ": 5.7, "effective_density_of_valence_states_at_300_K_per_cm3": 3.4e+20, "distance_to_the_next_valence_band_of_its_spin_eV": 0.0}, "structure": {"cell": {"a": 3.899, "c": 20.02}, "sites": [["Sr", "2a", 0, 0, 0], ["Sr", "4e", 0, 0, 0.1805], ["Fe", "4e", 0, 0, 0.3977], ["O", "4e", 0, 0, 0.3033], ["O", "8g", 0, 0.5, 0.0843]], "relaxed_in": "r²SCAN+U (U = 2.5 eV on Fe)", "starting_structure": "a calculated one from the Materials Project"}, "ground_state": {"method": "r²SCAN+U", "program": "dft", "energy_above_hull_meV_per_atom": 0, "magnetic_order": "antiferromagnetic"}, "notes_on_the_results": {"notes": ["Holes: 0.85 mₑ in the ab plane and 300 along c, with a harmonic mean of 1.28. Their density-of-states mass, with all bands and valleys, is 5.66 mₑ. At the edge's own wavevector, the next band of its spin lies 0.01 eV lower. Among the states within 0.1 eV of the edge, that vertical distance falls to zero.", "The magnetic cell is twice as large as the crystal's primitive cell. That folds the bands, so the next band can be the same one, brought from another wavevector.", "The remaining notes are on the crystal's structure and ground state.", "Learned potentials relaxed some other structures of this formula and put them higher, and DFT didn't calculate them, so one may still be lower."]}, "run_times": {"this_property": ["r²SCAN+U single point with band energies, 6 runs (22 atoms, 128 k-points, spin-polarised): from 67 s (bands at 42 k-points) to 1.9 min (bands at 320 k-points) on 16 vCPUs, summing to 9.0 min.", "BoltzTraP2, band interpolation and Boltzmann transport (22 atoms, 12 bands, 460 irreducible k-points): 5 s on 4 vCPUs (Intel Xeon).", "Together these used 2.4 vCPU-hours."]}}